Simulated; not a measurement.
{"step": "Co(CO)3(NO)* → Co(CO)2(NO)* + CO*", "covered_by": "C2H5*, 3 in the cell, or 3.3 a nm²", "face": "CoAl(110)", "about": "Part of a network of reactions for the thermal atomic layer deposition of CoAl on itself. The slab was cut from the crystal at rev-vdW-DF2's lattice (a = 2.839 Å), and is 6.2 Å thick, with its lowest 50% of atoms held and Al and Co outermost. It's the face that NiAl and RhAl have lowest in rev-vdW-DF2, and its surface energy is 5% above that of CoAl's own lowest, (210), at the middle of the film's range of chemical potentials. In rev-vdW-DF2's tests of this slab with Cl, CO and an adatom, a finer k-mesh than the energies' moved an energy of adsorption by up to 0.02 eV (0.8%), a wider cell (where the site was the same) by 0.006 eV (0.3%), and more held layers by 0.04 eV (1.9%), where the percentages are of those energies' mean size. The clean slab has no moment in rev-vdW-DF2, but r²SCAN+rVV10 has a magnetic state that is 41 meV an atom lower, which isn't used.", "method": "Plane-wave PAW DFT in our DFT code. rev-vdW-DF2 made the structures and vibrations, from starts that learned potentials proposed, and r²SCAN+rVV10, optB88-vdW and RPBE are single points on those structures. optB88-vdW is close kin to rev-vdW-DF2, so their agreement shows little. RPBE has no dispersion, so it binds large fragments too weakly, to the slab and to each other. A star marks what is adsorbed. Energies are electronic, with no zero-point energy unless they say so. PET-MAD ran with D3 dispersion. The slab is Al32Co32, with its lowest 32 atoms held, in a cell of 0.91 nm² by 25 Å, with a dipole correction. Its k-mesh is 2×2 shifted for structures and 3×3 shifted for energies, which are extrapolated from a Gaussian smearing of 0.2 eV. Each energy had a search for lower electronic states. rev-vdW-DF2's also tested for a magnet, and the other methods have spin only where it found one. In a bond or a structure the slab's atoms are marked (s) and the layer's (l), and z is from the slab's highest atom under the layer alone. Atoms count as bonded within 1.22 times the sum of their covalent radii plus 0.1 Å, and hollows of different stacking aren't told apart. Wavenumbers are with the slab held still, so by the reduced mass the stretch of a bond to one of its atoms is too low, by up to about half where that atom is much the lighter. The layer is held still too, so the stretch of a heavy atom's bond to one of its light atoms can be several times too low. The layer's copies are spectators, and whatever the equation names is added to them. Every structure has that same count, which stay whole on the slab but are arranged anew, and its energy is taken against the layer alone, as its own search arranged it, which needn't be the lowest way. What is added can squeeze the spectators into the rest of a small cell, which can cost more than on a wide face at this coverage. Only a metal atom that is added, bare or in a complex, may bond to spectators, and not if one of its ligands is their like. Any other bond to one counts as another species, and so as another step. Whether such a layer would form, or last at a process's temperature, isn't tested here. Each reactant and product is at its lowest found, in a cell of its own with the whole layer. But Co(CO)3(NO)* was sought by landing the free molecule, so a lower form may lie behind a barrier. A path may pass through such a form, and the values still count from the given one.", "the_layer_alone_in_rev-vdW-DF2": {"copies_by_their_bonds": {"C to 1 Al and 2 Co; H to 1 Co": 2, "C to 1 Al and 2 Co": 1}}, "search": "The learned potential PET-MAD began 18 scans and 40 guesses with the bonds half made, tried tops in 64 further arrangements of the spectators, and refined the lowest. DFT tried 2 of its lowest paths, and a lower one may exist. Moves between sites, of the spectators too, are taken to be faster than the step.", "known_errors": ["Against 15 barriers of small molecules on Ru, Rh, Ir and NiAl, derived from measurements (three are those of functionals that match molecular beams, one of them RPBE), the mean absolute error was 0.41 eV (46% of the mean size) in rev-vdW-DF2, 0.50 (55%) in r²SCAN+rVV10, 0.35 (39%) in optB88-vdW and 0.16 (18%) in RPBE. On average rev-vdW-DF2 put the 7 from the gas 0.56 eV (77%) too low, the 5 splittings on the surface 0.29 eV (31%) too low and the 3 recombinations 0.28 eV (22%) too high. In rev-vdW-DF2, 29 differences between them of over 0.2 eV (0.87 on average) were 58% off, and 86% had the right sign. So rev-vdW-DF2 missed our pass mark (0.2 eV and 25%, with differences under 50% off and 85% right in sign). RPBE met it. Trends between faces are barely tested. No measured case had a halogen, a precursor or a large ligand, or was on Mo or a silicide.", "In all 26 whole reactions that were checked against tabulated enthalpies (of metal halides, carbonyls and RuO₄), all four methods put the way from the gaseous precursor to the film too far uphill, by a mean 1.6 to 1.9 eV a molecule (47% to 57% of the mean size). Their spread doesn't show this error, and how it's shared among the steps is unknown.", "That check is of clean faces. Among spectators only two values were checked, water's binding among O on Ru and CO's barrier to burning among O on Rh (with 0.44 of a layer, against the measured 0.5), and the mean absolute error was 0.18 eV (20% of the mean size) in rev-vdW-DF2, 0.33 (37%) in r²SCAN+rVV10, 0.18 (21%) in optB88-vdW and 0.27 (30%) in RPBE. These are too few for a pass.", "A lower arrangement may exist. A fragment that is no step's reactant has seldom had such a start.", "Of 161 random states and tops on covered faces, a search twice as long from another seed found one lower by over 0.1 eV for 29 (18%), by 1.12 eV at most, and only a higher one for 25. It found one for 1 of the 2 that had none.", "In 14 random cases with no spin in the narrower cells, VASP's r²SCAN+rVV10 gave the saddles' heights over their two ends within 0.008 eV of this program's on average (1.0% of their mean size), and 0.04 eV at worst."], "outcome": "The top is a saddle that was converged on DFT's forces, with a negative curvature along its mode. DFT relaxations from its two sides gave the structures before and after it. Those could stop at 0.05 eV/Å, so either may be a shelf and no true minimum.", "top_above_the_reactants_eV": {"covered": {"rev-vdW-DF2": 0.17, "r²SCAN+rVV10": 0.27, "optB88-vdW": 0.14, "RPBE": 0.28, "range": "0.14 eV, 65% of their mean size (0.13 eV without RPBE)"}}, "top_above_the_free_molecule_eV": {"covered": {"rev-vdW-DF2": -2.91, "r²SCAN+rVV10": -3.44, "optB88-vdW": -3.14, "RPBE": -0.75, "signs": "agree"}, "clean": {"r²SCAN+rVV10": -3.12, "optB88-vdW": -2.65, "RPBE": -1.1}}, "rise_of_the_top_from_the_clean_face_eV": {"r²SCAN+rVV10": -0.32, "optB88-vdW": -0.49, "RPBE": 0.34, "signs": "differ, but only by RPBE's"}, "entrance": "PET-MAD pressed the molecule through the layer onto the slab and lifted it off in several ways, and DFT relaxed only the highest point of the lowest one or two, with the height of its centre held and springs that keep its bonds from stretching far, which can raise it. A point whose layer then moved by over 0.8 Å is passed over, so the easiest way in may be lower. It lay 4.9 Å from the slab, and at -0.25 eV against the free molecule in rev-vdW-DF2. So no clear barrier over the gas was seen, but the potential may hide one further in.", "rates": {"about": "By transition-state theory, at kT/h over the highest in free energy of the top and the two sides, with no tunnelling, diffusion or count of equivalent paths. Where two fragments meet, a constant is per site, and is to be multiplied by both coverages. The adsorbate's atoms vibrate harmonically on a rigid slab, with imaginary modes and those under 50 cm⁻¹ raised to that, which understates the entropy of what is loosely bound. They leave out the layer's own vibrations and the entropy of its arrangements. The products apart have no energy here, so no rise to them is counted.", "°C": [200, 300, 400], "forward": {"rev-vdW-DF2_zero_point_change_to_the_top_eV": -0.01, "rev-vdW-DF2_prefactor_over_the_top_at_300_°C_per_s": "3.4e+12", "log10_rate_constant_per_s": {"rev-vdW-DF2": [10.8, 11.2, 11.4], "r²SCAN+rVV10": [9.8, 10.3, 10.6], "optB88-vdW": [11.1, 11.4, 11.6], "RPBE": [9.7, 10.2, 10.5], "range": [1.4, 1.2, 1.1], "range_without_RPBE": [1.3, 1.1, 1.0]}}, "from_the_gas": {"about": "Of an ideal gas that is trapped at every collision, and then either leaves or takes this step, on 15 sites a nm². It assumes a free way to where the path begins, which may be a ready hole in the layer, so the real chance may be orders of magnitude lower.", "collisions_per_site_and_s_at_10_Pa": [6100.0, 5600.0, 5100.0], "log10_chance_per_collision_if_the_way_in_is_free": {"rev-vdW-DF2": [0.0, 0.0, 0.0], "r²SCAN+rVV10": [0.0, 0.0, 0.0], "optB88-vdW": [0.0, 0.0, 0.0], "RPBE": [-0.1, -0.7, -1.5], "range": [0.1, 0.7, 1.5], "range_without_RPBE": [0.0, 0.0, 0.0]}}}, "in_rev-vdW-DF2": {"apart": {"Co(CO)3(NO)*": "Co to 1 Al and 2 Co; C to 1 Co; N to 2 Al and 1 Co; O to 1 Al and 1 Co"}, "along_the_path": {"before": {"eV_against_the_top_on_the_structures_mesh": 0.0, "parting_Co1–C2_Å": 2.16, "bonded": "Co to 1 Al and 1 Co; C to 1 Co; N to 2 Al and 1 Co; O to 1 Al and 1 Co"}, "top": {"eV_against_the_top_on_the_structures_mesh": 0.0, "parting_Co1–C2_Å": 2.33, "bonded": "Co to 1 Al and 1 Co; C to 1 Co; N to 2 Al and 1 Co; O to 1 Al and 1 Co"}, "after": {"eV_against_the_top_on_the_structures_mesh": -1.74, "parting_Co1–C2_Å": 3.76, "bonded": "Co to 2 Al and 1 Co; C to 1 Co; N to 2 Al and 1 Co; O to 1 Al and 2 Co"}}, "at_the_top": {"bonds_to_the_slab_Å": {"Co1–Co(s)": [2.44], "Co1–Al(s)": [2.85], "C2–Co(s)": [1.78], "N8–Al(s)": [1.83, 2.41], "N8–Co(s)": [1.87], "O9–Al(s)": [1.83], "O9–Co(s)": [2.11]}, "own_bonds_Å": {"Co1–C2": 2.33, "C2–O3": 1.18, "Co1–C4": 1.75, "C4–O5": 1.16, "Co1–C6": 1.75, "C6–O7": 1.15, "Co1–N8": 1.84, "N8–O9": 1.54}, "bader_charge_e": -2.23, "bader_charges_e": {"Co1": 0.56, "C2": 0.69, "O3": -1.13, "C4": 0.81, "O5": -1.13, "C6": 0.96, "O7": -1.11, "N8": -0.96, "O9": -0.91}, "work_function_eV": {"the_layer_alone": 3.85, "with_it": 4.96}, "wavenumbers_cm-1": "20 53 62 82 105 123 129 134 178 233 313 354 400 406 411 456 463 487 502 539 556 576 580 774 1804 1921 2011", "to_the_nearest_spectators_Å": ["O5–H(l) 2.38", "C4–H(l) 2.41", "O3–H(l) 2.79"], "structure_Å": "Co1 0.00 0.00 2.13; C2 1.19 1.97 1.77; O3 1.30 2.58 2.77; C4 -1.45 0.61 2.89; O5 -2.39 0.80 3.55; C6 0.75 -0.37 3.66; O7 1.23 -0.66 4.67; N8 1.04 -1.12 1.10; O9 1.46 -2.58 1.36; Al(s) -1.21 1.51 0.04; Co(s) -0.30 -0.77 -0.16; Co(s) 1.26 1.67 0.02; Al(s) 2.31 -0.67 -0.14; Al(s) 0.37 -3.17 0.01; Co(s) 2.90 -3.11 -0.10; H(l) -3.82 1.04 1.66; H(l) -1.36 2.95 2.33; H(l) 3.30 4.23 1.75"}}, "notes": ["Past the top further bonds part, to give CoN(CO)2* + CO* + O*, so the path doesn't end at the equation's products."], "doubts": ["Some of these results are doubtful; see the notes after them."], "notes_on_the_results": {"doubts": ["Co(CO)3(NO)* has a moment, but r²SCAN+rVV10 would make the whole slab a magnet. So that method ran without spin, and its energy includes rev-vdW-DF2's change with spin, of -0.00 eV.", "On a rigid slab the saddle has no imaginary mode, so its lowest one is left out of the rates."]}, "run_times": ["a search for a fragment's layers with the learned potential PET-MAD (134 atoms): 3,899 s on 16 vCPUs (AMD EPYC).", "anneals by molecular dynamics, and relaxations with a learned potential, and not DFT (85 atoms): 117 s on one shared H100.", "relaxations with a learned potential, and not DFT (85 atoms): 2 s on one shared H100.", "rev-vdW-DF2 relaxation of a slab in our DFT code, 5 runs (85 atoms): 70 to 149 s each on 16 vCPUs (AMD EPYC, Intel Xeon).", "rev-vdW-DF2 single point on a slab in our DFT code, with a search for lower electronic states, 3 runs (85 to 94 atoms): 18 to 702 s each on 16 vCPUs (AMD EPYC).", "a search for a fragment's poses with the learned potential PET-MAD (73 atoms): 1,857 s on 16 vCPUs (AMD EPYC).", "a search for a step's saddles with the learned potential PET-MAD, 2 runs (73 to 94 atoms): 1,135 to 1,467 s each on 16 vCPUs (AMD EPYC).", "a search for a fragment's poses among spectators with the learned potential PET-MAD (94 atoms): 726 s on 16 vCPUs (AMD EPYC).", "rev-vdW-DF2 search for a saddle and its ends in our DFT code, with the learned potential PET-MAD choosing the steps (94 atoms): 1,368 s on 16 vCPUs (Intel Xeon).", "r²SCAN+rVV10 single point on a slab in our DFT code, with a search for lower electronic states, 2 runs (85 to 94 atoms): 126 to 154 s each on 16 vCPUs (AMD EPYC, Intel Xeon).", "optB88-vdW single point on a slab in our DFT code, with a search for lower electronic states, 2 runs (85 to 94 atoms): 44 to 113 s each on 16 vCPUs (AMD EPYC, Intel Xeon).", "RPBE single point on a slab in our DFT code, with a search for lower electronic states, 2 runs (85 to 94 atoms): 35 to 79 s each on 16 vCPUs (AMD EPYC, Intel Xeon).", "rev-vdW-DF2 force constants of an adsorbate by finite differences in our DFT code, 2 runs (94 atoms): 291 to 423 s each on 16 vCPUs (Intel Xeon)."]}